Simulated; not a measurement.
{"formula": "CoCl2", "space_group": "R-3m", "property": "the electronic and static permittivities, Born charges and optical vibrations at Γ", "method": {"name": "the dielectric response, starting from the crystal as relaxed in PBE+U (U = 3.32 eV on Co)", "program": "our DFT code", "run_in": "PBE+U", "as_run": ["Our DFT code calculated the response to a field and the vibrations at Γ by perturbation theory in PBE+U, for the relaxed crystal, in its magnetic order."], "by_quantity": ["birefringence: PBE+U, of the electrons alone, at long wavelengths; in size", "refractive index: PBE+U, of the electrons alone, at long wavelengths"], "in_general": "Perturbation theory gives the electronic permittivity and, except in most magnets, the Born charges. Where it can't take the ground state's functional, another stands in. Harmonic vibrations give the ions' part. Against measurements, r²SCAN's electronic permittivity was typically 5% off (HSE06's 2%), at worst 31% high or 66% low, and the top frequency 3%. Across 120 crystals, r²SCAN's static permittivity was typically 4% off below 20, and 21% above. Our DFT code gives the electrons' response and force constants. A repeat uses VASP. Our own scripts take slopes where runs give only forces or Berry phases, impose symmetry and sum rules, find the modes, and apply Gonze and Lee's formulas."}, "notes": ["Our DFT code calculated the response to a field and the vibrations at Γ by perturbation theory in PBE+U, for the relaxed crystal, in its magnetic order."], "values": {"electronic_permittivity": 3.18, "static_permittivity": 5.2, "refractive_index": 1.784, "birefringence": 0.341, "lowest_optical_vibration_at_Γ_in_cm⁻¹": 148, "highest_vibration_at_Γ_without_the_longitudinal_shift_in_cm⁻¹": 241, "highest_vibration_at_Γ_with_the_longitudinal_shift_in_cm⁻¹": 269}, "structure": {"cell": {"a": 3.611, "c": 20.13}, "sites": [["Co", "3a", 0, 0, 0], ["Cl", "6c", 0, 0, 0.2674]], "relaxed_in": "PBE+U (U = 3.32 eV on Co)", "starting_structure": "a measured one from the Crystallography Open Database"}, "notes_on_the_results": {"notes": ["Electronic permittivity ε∞, with the ions held: 3.58 in the plane of a and b and 2.40 along c, with a mean of 3.18. Well below the gap and above the vibrations, the mean gives a refractive index of 1.784, and the birefringence is 0.341, with the lower index for a field along c.", "Born charges in e, as means over directions: Co +1.93 (principal values +0.99, +2.39 and +2.39), Cl −0.96 (principal values −1.20, −1.20 and −0.50).", "Static permittivity, with the ions free and the cell held: 6.45 in the plane of a and b and 2.74 along c, with a mean of 5.22. Of the 2.03 that the ions add to the mean, 1.92 comes from the vibration at 200 cm⁻¹ (kinetic energy 55% Co and 45% Cl). The polar vibrations' mean frequency, weighted by what each adds and taken over inverse squares, is 202 cm⁻¹.", "Optical vibrations at Γ, without the longitudinal shift, in cm⁻¹: 148 (×2), 200* (×2), 231, 241*. Those marked * are infrared-active. The lowest one's kinetic energy is 100% Cl, and the highest one's 55% Co and 45% Cl. With the field that a long polar wave brings, the highest frequency in any direction is 269 cm⁻¹."]}, "run_times": {"this_calculation": ["Our DFT code, PBE+U DFPT Γ-point phonons, permittivity and Born charges with their ground state (3 atoms, 196 k-points, 256-point k-mesh for the field's response in a reduced basis, spin-polarised): 3.9 min on 4 vCPUs (Intel Xeon)."]}}